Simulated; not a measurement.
{"material": "amorphous SiO₂/largely crystalline HfO₂ with an oxide layer of 50% Mg and 50% Sr", "family": "dipole layers between amorphous silica and largely crystalline hafnia", "design": {"dopant": "Mg", "codopant": "Sr", "share": 50}, "added_cations_1e14_per_cm2": {"Mg": 3.63, "Sr": 3.63}, "method": "Learned potentials made this structure. NEP89 quenched the two films, and PET-MAD relaxed them, and then, with every mass set to 25 u, melted the middle of the stack at 5000 K, held it at 3200 K for 4.5 ps, cooled it to 1400 K in 9 ps and then to 100 K, and relaxed it. r²SCAN at 500 eV (PAW, Γ point, dipole correction) then relaxed it for up to 12 steps, towards 0.12 eV/Å. Atoms tagged 0 stayed where the potentials put them, and those tagged 2 moved as one body. The undoped stacks' and crystalline oxides' values were calculated beforehand in the DFT code, with the same PAW files. A threshold shift is the vacuum step of a blank, which is the same stack with a layer of HfO₂, less this stack's.", "check_against_measurements": "This method missed its check: for six elements, differences between mean shifts were 0.32 V off, where 0.25 was allowed and predicting no change gives 0.44. That supports a large change's direction, and not its size. The other quantities are unchecked. Measured with Sr alone, in other stacks: the most negative of five caps of unknown dose (Kirsch et al., Applied Physics Letters, 2008), whose shifts were 0.25 to 0.6 V in size (Sivasubramani et al., VLSI Symposium 2007).", "limits": "There is no silicon channel, gate metal or fixed charge, and the layer was put at the interface by hand. The potentials have no explicit long-range electrostatics. PET-MAD's energies favour large dipoles more than r²SCAN's do, so it probably exaggerates differences between layers. The slab's free faces can set its gap. The melt's height is fixed by an assumed volume for each oxide, which the added thickness mostly repeats.", "note": "This is one small glass. Its step scatters from glass to glass by 0.6 to 1.2 V, depending on the layer, so only the mean of many is a prediction. A state's shares are as the DFT code divides it among the atoms, and another division would give other shares.", "zero_of_the_shifts": "The blank only adds HfO₂ to HfO₂, which should shift nothing, yet its vacuum step lies 0.26 ± 0.05 V from that of the stack with no layer, for an unknown cause. So the zero of these shifts is unsure by about that much, and those from the blank were mostly more negative than the measured ones.", "threshold_shift_of_all_cells_V": {"mean": -0.717, "standard_error": 0.08, "cells": 128, "mean_from_the_stack_with_no_layer": -0.452}, "r2SCAN": {"vacuum_step_hafnia_less_silica_eV": -0.178, "slab_gap_eV": 3.782, "highest_filled_state_shares": {"O": 0.95, "Si": 0.04, "Hf": 0.0, "Mg": 0.02, "Sr": 0.0}, "lowest_empty_state_shares": {"O": 0.62, "Si": 0.19, "Hf": 0.03, "Mg": 0.12, "Sr": 0.04}, "threshold_shift_V": -1.429, "largest_force_left_eV_per_angstrom": 0.094, "dopants": {"Mg": {"effective_coordination_number": 3.38, "oxygen_bond_angstrom": 2.0, "share_of_its_oxygens_on_Si": 1.0, "share_of_its_oxygens_on_Hf": 0.08}, "Sr": {"effective_coordination_number": 5.39, "oxygen_bond_angstrom": 2.523, "share_of_its_oxygens_on_Si": 0.38, "share_of_its_oxygens_on_Hf": 0.69}}, "Si_O_Si_bridges": 41, "oxygens_on_one_Si": 14, "O_O_bonds": 0}, "structure_from_the_learned_potentials": {"cell_angstrom": [10.5, 10.5, 28.0], "elements": "O O O Si O Si O Si O O O Si Si O Si O Si O O Si O O O Si Si O O O Si Si O Si O Si O Si O Si O Si O O Si O Si O O O O Si O O O O O O O O O O Si O Si O Si O O O O O Si O Hf Hf O Hf O O O O O O Hf O Hf Hf O Hf O Hf O O O O O Hf Hf Hf O O Hf O Hf O O O O Hf Hf O O O Hf O O O Hf O O Hf O O O Hf O O O O O O Hf O Hf O O O Hf O O Hf O O Hf O O Mg O Sr O O Sr O Mg O Sr O Sr Mg Mg O", "tags": "1110100110100011111010010000001110010101011001001011010100111100100011102221121221221211112211121112121211212121221211222122212121112122121212211111111111111111", "positions_angstrom": [[2.597, 5.904, 9.765], [2.306, 0.78, 11.3], [4.227, 0.511, 9.585], [3.048, 6.274, 8.266], [5.58, 5.939, 9.866], [3.704, 4.766, 5.8], [3.866, 1.414, 7.311], [1.984, 0.019, 12.736], [0.968, 9.229, 12.499], [5.513, 8.206, 5.186], [4.351, 4.479, 12.778], [8.765, 9.824, 6.118], [5.03, 0.634, 8.128], [2.208, 0.648, 5.362], [0.451, 8.078, 13.523], [3.435, 9.818, 12.908], [5.62, 7.216, 8.758], [9.196, 0.404, 11.916], [8.452, 1.586, 9.634], [8.962, 6.721, 6.31], [0.226, 6.82, 12.373], [8.94, 5.704, 7.589], [10.147, 10.12, 5.274], [0.138, 5.155, 12.57], [7.987, 1.631, 8.105], [7.657, 6.452, 5.339], [0.04, 3.918, 8.746], [5.44, 9.821, 7.236], [5.764, 9.775, 5.629], [8.961, 4.293, 8.386], [1.28, 0.956, 13.812], [6.02, 7.084, 11.056], [0.159, 0.181, 9.576], [3.611, 1.467, 5.71], [2.461, 5.691, 5.197], [5.305, 3.218, 12.403], [8.666, 0.412, 7.308], [6.812, 1.952, 14.798], [1.766, 6.825, 7.444], [0.781, 9.301, 8.954], [6.324, 6.992, 7.383], [8.253, 4.63, 9.828], [3.309, 1.678, 10.437], [6.371, 1.542, 8.178], [6.106, 6.777, 5.778], [10.493, 2.387, 10.973], [8.414, 3.063, 7.456], [5.112, 5.533, 5.374], [2.101, 8.814, 9.842], [1.471, 6.856, 5.835], [6.29, 8.227, 9.88], [10.31, 8.049, 9.168], [4.819, 0.511, 5.034], [9.043, 4.723, 12.44], [8.879, 8.308, 6.714], [4.484, 2.449, 11.22], [3.632, 4.993, 7.421], [3.628, 3.132, 5.388], [4.618, 7.389, 11.763], [0.89, 4.726, 11.163], [9.672, 0.992, 10.545], [6.683, 3.8, 11.741], [1.202, 9.896, 5.78], [1.726, 8.403, 5.301], [7.82, 4.848, 11.363], [1.096, 9.805, 7.385], [4.09, 7.516, 8.464], [7.354, 10.024, 5.302], [7.227, 2.185, 17.525], [2.341, 2.833, 9.761], [0.839, 3.445, 10.1], [10.402, 6.494, 5.568], [4.21, 9.357, 22.532], [9.467, 9.352, 22.544], [5.357, 0.604, 22.966], [3.197, 9.317, 18.779], [1.824, 4.094, 19.319], [0.43, 2.352, 21.148], [1.931, 5.54, 17.151], [5.682, 5.856, 21.147], [5.353, 4.106, 22.961], [4.346, 7.456, 18.722], [4.206, 5.853, 22.532], [8.213, 2.352, 20.961], [8.131, 9.674, 15.483], [1.548, 0.604, 21.43], [9.624, 4.147, 19.186], [8.418, 5.888, 18.772], [9.603, 5.484, 17.007], [6.057, 3.84, 17.486], [0.433, 9.354, 21.149], [8.208, 5.855, 20.961], [6.29, 0.579, 15.58], [9.681, 0.532, 19.106], [4.342, 4.335, 18.575], [1.542, 7.602, 21.426], [0.493, 4.084, 17.693], [5.825, 0.601, 17.73], [7.057, 7.6, 19.24], [2.916, 0.608, 22.905], [0.628, 0.689, 17.634], [0.11, 7.598, 22.959], [3.04, 5.931, 18.827], [5.352, 7.604, 22.963], [1.877, 2.392, 17.317], [9.656, 9.83, 16.812], [8.171, 0.604, 22.923], [5.85, 7.644, 17.235], [4.207, 2.353, 22.534], [7.09, 0.552, 19.381], [2.956, 5.85, 20.943], [1.976, 9.647, 17.163], [1.544, 4.102, 21.427], [2.961, 9.365, 20.944], [9.914, 2.371, 17.305], [5.688, 9.357, 21.153], [8.594, 2.31, 18.934], [4.526, 6.884, 15.986], [2.913, 4.105, 22.9], [9.464, 2.349, 22.544], [0.428, 5.851, 21.144], [9.534, 7.6, 18.752], [8.167, 7.604, 22.917], [6.798, 4.104, 21.443], [0.11, 4.101, 22.962], [4.702, 2.283, 17.247], [2.96, 2.352, 20.943], [7.083, 4.06, 19.256], [2.914, 7.606, 22.895], [1.805, 0.631, 19.291], [8.521, 9.305, 18.904], [9.601, 8.455, 14.364], [9.462, 5.85, 22.543], [4.688, 9.437, 17.254], [8.166, 4.103, 22.917], [8.216, 9.362, 20.962], [3.261, 2.412, 18.768], [0.114, 0.601, 22.964], [1.869, 7.644, 19.259], [6.802, 0.605, 21.447], [4.296, 0.614, 19.103], [5.687, 2.354, 21.153], [6.797, 7.605, 21.444], [6.89, 5.771, 17.275], [7.276, 6.379, 11.771], [3.6, 9.123, 11.016], [7.098, 7.986, 15.426], [2.927, 5.407, 14.852], [1.621, 7.592, 14.537], [0.725, 4.669, 13.935], [3.614, 9.055, 15.139], [7.218, 9.47, 17.373], [3.882, 5.489, 11.143], [5.793, 2.142, 13.503], [0.525, 7.63, 16.85], [6.747, 3.488, 15.434], [8.051, 5.724, 15.045], [0.991, 7.108, 10.331], [9.92, 1.346, 13.39], [8.319, 1.305, 14.51]]}, "structure_after_r2SCAN": {"cell_angstrom": [10.5, 10.5, 28.0], "elements": "O O O Si O Si O Si O O O Si Si O Si O Si O O Si O O O Si Si O O O Si Si O Si O Si O Si O Si O Si O O Si O Si O O O O Si O O O O O O O O O O Si O Si O Si O O O O O Si O Hf Hf O Hf O O O O O O Hf O Hf Hf O Hf O Hf O O O O O Hf Hf Hf O O Hf O Hf O O O O Hf Hf O O O Hf O O O Hf O O Hf O O O Hf O O O O O O Hf O Hf O O O Hf O O Hf O O Hf O O Mg O Sr O O Sr O Mg O Sr O Sr Mg Mg O", "tags": "1110100110100011111010010000001110010101011001001011010100111100100011102221121221221211112211121112121211212121221211222122212121112122121212211111111111111111", "positions_angstrom": [[2.573, 5.93, 9.759], [2.31, 0.902, 11.336], [4.233, 0.451, 9.566], [3.048, 6.274, 8.266], [5.552, 5.825, 9.811], [3.704, 4.766, 5.8], [3.866, 1.414, 7.311], [2.108, -0.113, 12.615], [1.137, 9.075, 12.276], [5.513, 8.206, 5.186], [4.439, 4.316, 12.74], [8.765, 9.824, 6.118], [5.03, 0.634, 8.128], [2.208, 0.648, 5.362], [0.632, 7.967, 13.367], [3.586, 9.74, 12.681], [5.609, 7.148, 8.767], [9.289, 0.255, 11.834], [8.434, 1.537, 9.635], [8.962, 6.721, 6.31], [0.39, 6.697, 12.24], [8.94, 5.704, 7.589], [10.147, 10.12, 5.274], [0.264, 5.053, 12.514], [7.987, 1.631, 8.105], [7.657, 6.452, 5.339], [0.04, 3.918, 8.746], [5.44, 9.821, 7.236], [5.764, 9.775, 5.629], [8.961, 4.293, 8.386], [1.379, 0.661, 13.806], [5.956, 6.904, 11.074], [0.232, 0.262, 9.501], [3.611, 1.467, 5.71], [2.461, 5.691, 5.197], [5.387, 3.07, 12.317], [8.666, 0.412, 7.308], [6.883, 1.699, 14.608], [1.766, 6.825, 7.444], [0.818, 9.349, 8.943], [6.324, 6.992, 7.383], [8.214, 4.602, 9.789], [3.328, 1.653, 10.373], [6.371, 1.542, 8.178], [6.106, 6.777, 5.778], [10.461, 2.363, 10.935], [8.414, 3.063, 7.456], [5.112, 5.533, 5.374], [2.18, 8.889, 9.759], [1.471, 6.856, 5.835], [6.201, 8.131, 9.959], [10.34, 8.119, 9.208], [4.819, 0.511, 5.034], [9.162, 4.683, 12.321], [8.879, 8.308, 6.714], [4.545, 2.489, 11.027], [3.632, 4.993, 7.421], [3.628, 3.132, 5.388], [4.549, 7.163, 11.775], [1.132, 4.504, 11.231], [9.69, 0.956, 10.499], [6.805, 3.657, 11.758], [1.202, 9.896, 5.78], [1.726, 8.403, 5.301], [7.867, 4.762, 11.344], [1.096, 9.805, 7.385], [4.09, 7.516, 8.464], [7.354, 10.024, 5.302], [7.434, 1.94, 17.283], [2.344, 2.749, 9.626], [0.874, 3.362, 10.058], [10.402, 6.494, 5.568], [4.451, 9.11, 22.314], [9.707, 9.106, 22.326], [5.597, 0.357, 22.748], [3.413, 9.072, 18.57], [2.042, 3.84, 19.098], [0.671, 2.105, 20.93], [2.132, 5.313, 16.952], [5.923, 5.609, 20.929], [5.593, 3.86, 22.744], [4.562, 7.191, 18.494], [4.447, 5.607, 22.314], [8.453, 2.106, 20.744], [8.307, 9.446, 15.298], [1.788, 0.357, 21.212], [9.843, 3.902, 18.973], [8.624, 5.652, 18.564], [9.797, 5.258, 16.819], [6.25, 3.602, 17.285], [0.674, 9.107, 20.931], [8.448, 5.609, 20.743], [6.356, 0.321, 15.366], [9.912, 0.298, 18.89], [4.55, 4.106, 18.351], [1.783, 7.356, 21.208], [0.697, 3.841, 17.481], [6.024, 0.364, 17.546], [7.274, 7.355, 19.015], [3.157, 0.362, 22.687], [0.846, 0.45, 17.411], [0.35, 7.352, 22.742], [3.253, 5.684, 18.629], [5.593, 7.358, 22.745], [2.09, 2.148, 17.092], [9.855, 9.596, 16.609], [8.411, 0.358, 22.705], [6.061, 7.413, 17.021], [4.448, 2.107, 22.316], [7.326, 0.314, 19.161], [3.196, 5.604, 20.725], [2.202, 9.414, 16.951], [1.784, 3.855, 21.209], [3.202, 9.118, 20.727], [10.122, 2.136, 17.078], [5.928, 9.11, 20.935], [8.803, 2.066, 18.706], [4.719, 6.731, 15.746], [3.154, 3.859, 22.683], [9.705, 2.103, 22.326], [0.668, 5.604, 20.926], [9.742, 7.365, 18.546], [8.408, 7.358, 22.7], [7.039, 3.858, 21.226], [0.35, 3.854, 22.744], [4.901, 2.034, 17.063], [3.201, 2.105, 20.726], [7.305, 3.807, 19.033], [3.154, 7.359, 22.677], [2.03, 0.398, 19.065], [8.745, 9.078, 18.687], [9.774, 8.349, 14.152], [9.702, 5.604, 22.325], [4.903, 9.195, 17.075], [8.407, 3.857, 22.7], [8.457, 9.115, 20.744], [3.459, 2.164, 18.558], [0.354, 0.354, 22.747], [2.089, 7.407, 19.036], [7.043, 0.359, 21.229], [4.515, 0.37, 18.914], [5.927, 2.108, 20.936], [7.038, 7.358, 21.226], [7.08, 5.523, 17.056], [7.247, 6.25, 11.764], [3.775, 8.981, 10.853], [7.32, 7.744, 15.215], [3.109, 5.288, 14.705], [1.824, 7.502, 14.347], [0.726, 4.642, 13.951], [3.851, 8.943, 14.94], [7.417, 9.238, 17.163], [3.79, 5.26, 11.114], [5.834, 1.879, 13.314], [0.752, 7.398, 16.682], [6.836, 3.245, 15.211], [8.284, 5.462, 14.883], [1.081, 7.259, 10.364], [10.045, 1.111, 13.345], [8.406, 1.087, 14.362]]}, "run_times": ["melt and quench of 2 cells with the learned potential PET-MAD, 64 runs (160 atoms): 1,977 to 6,755 s each on 4 vCPUs (AMD EPYC, Intel Xeon).", "r²SCAN relaxation, 128 runs (160 atoms): 87 to 1,146 s each on 16 vCPUs (AMD EPYC, Intel Xeon).", "HSE06 single point, 4 runs (160 atoms): 406 to 487 s each on 16 vCPUs (AMD EPYC)."]}